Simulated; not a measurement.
{"formula": "SrNi4Ga8", "space_group": "I4/mmm", "property": "optical response and colour of a metal", "method": {"name": "r²SCAN", "program": "dft", "known_error": "In our tests on 21 metals, its reflectance near 633 nm missed the measured one by 4 percentage points in the median, but by 19 to 28 in copper, TiN and AuAl₂, and in an earlier test by 38 in VN."}, "notes": ["The spectrum is that of independent particles, without local fields or spin–orbit coupling. The free electrons' damping isn't calculated, but taken as 0.1 eV. The transitions between bands are smeared by 0.1 eV, and their lifetimes, which would smooth peaks and dips, are left out.", "A reflectance is a flat surface's at normal incidence, and the colour is that of its mirror reflection in daylight. They and ε are means over polarisations. The film is free-standing and has that mean ε, and the sunlight is AM1.5G. The sphere is far smaller than the wavelength, and a value for a range is a mean over photon energy. The dip is the lowest clear local minimum from 390 to 750 nm, and its place is only rough.", "The lowest plasmon is taken as the first energy at which ε₁ rises through zero with an ε₂ under 2, or under 5 if that zero is sharp. The strongest peak of energy loss can lie far higher. Over 8 eV ε₁ often grazes zero, so the plasmon can be many eV wide, and another zero could have counted. Its energy hasn't been tested against measurement."], "values": {"unscreened_plasma_energy_of_free_electrons_eV": 4.17, "least_unscreened_plasma_energy_over_polarisations_eV": 3.44, "polarisation_of_plasmon_and_onset": "across c", "lowest_plasmon_eV": 14.8, "interband_onset_eV": null, "reflectance_percent": {"450 nm": 52, "550 nm": 50, "633 nm": 53, "650 nm": 55}, "permittivity_at_633_nm": {"ε1": -0.48, "ε2": 18}, "dip_in_reflectance": {"wavelength_nm": 570, "reflectance_percent": 49}, "interband_ε2": {"0.5 eV": 65, "0.75 eV": 55, "1 eV": 46, "1.25 eV": 28, "1.5 eV": 24, "2 eV": 17, "3 eV": 17, "5 eV": 11}, "plasmonic_quality_−ε1/ε2_at_633_nm": 0.03, "colour_CIELAB": {"L*": 77, "a*": 0, "b*": -1, "C*": 1}, "sunlight_absorbed_by_an_opaque_piece_percent": 40, "daylight_through_a_10_nm_film_percent": 24, "width_of_hyperbolic_range_eV": 0.0, "absorption_of_a_small_sphere_in_water_um2_per_um3": {"400 to 700 nm": 13, "700 to 1350 nm": 4.8}, "mean_interband_ε2_from_800_to_2500_nm": 42}, "structure": {"cell": {"a": 8.619, "c": 5.124}, "sites": [["Sr", "2a", 0, 0, 0], ["Ni", "8f", 0.25, 0.25, 0.25], ["Ga", "8i", 0.3456, 0, 0], ["Ga", "8j", 0.2721, 0.5, 0]], "relaxed_in": "r²SCAN", "starting_structure": "a calculated one from the Alexandria database"}, "ground_state": {"method": "r²SCAN", "program": "dft", "energy_above_hull_meV_per_atom": 114, "magnetic_order": "none"}, "notes_on_the_results": {"notes": ["The free electrons' plasma energy is 4.17 eV (4.5 across c and 3.4 along c). The plasmon is given for light polarised across c, where the crystal conducts best. That polarisation's ε₁ first rises through zero at 2.08 eV, but with an ε₂ of 16 that is too damped to count as a plasmon. The lowest zero that is sharp, or has little loss, is the plasmon at 14.80 eV.", "For light polarised across c, the ε₂ of the transitions between bands is already over 1 at 0.3 eV, the lowest energy that is looked at, so no onset is given. A clear window, in which it stays under 1 just above the plasmon, is looked for only where the plasmon lies under 5 eV.", "At 633 nm, by axis, ε is −2.7 + 17i across c and 4.0 + 20i along c. Depending on the polarisation, it reflects 54% across c and 51% along c, a contrast of 4 points by the unrounded values.", "The absorption of a small sphere of it in water has no strong, clear peak between 0.5 and 5 eV, but rises to 49 μm² per μm³ by 5 eV. The sphere's plasmon needs ε₁ near −3.5 and a small ε₂.", "From 1.06 eV to 2.08 eV, ε₁ is negative for one polarisation and positive for another, and that is the widest of several such stretches. But to count as hyperbolic it has to be larger in size than ε₂ in both, and no such range is 0.05 eV wide. Within that stretch it comes nearest at 1.56 eV, where ε is −9.2 + 24i across c and 8.5 + 23i along c."]}, "run_times": {"this_property": ["r²SCAN single point with independent-particle optics (13 atoms, 320 k-points, 80-point k-mesh for the optics, 179 bands, k·p interpolation between the k-points): 72 s on 4 vCPUs (Intel Xeon)."]}}